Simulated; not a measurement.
{"formula": "Ag2MgSnSe4", "space_group": "I-4", "property": "surface energy and band edges", "of": {"face": "(1 0 3)", "terminations": ["half a plane of Sn, with Se at 0.42 Å and Mg at 0.82 Å beneath it as cut", "half a plane of Sn, with Se at 0.46 Å and Ag at 0.82 Å beneath it as cut"]}, "method": {"name": "r²SCAN+rVV10 on a slab", "program": "dft"}, "notes": ["The cut leaves half of one plane on each side, and a face that ends in a whole plane can have very different values.", "The cut breaks 4.6 Ag–Se (2.63 to 2.65 Å), 3.0 Sn–Se (2.55 Å) and 1.5 Mg–Se (2.56 Å) bonds per nm², for the two new faces together.", "The slab's two sides differ, so its energy and stress are their means, and any pair of numbers is in the order of the terminations.", "The slab is bare and stoichiometric. A learned potential (PET-OMat) chose its cut and starting positions, from which r²SCAN+rVV10 relaxed it, with its middle held.", "The values leave out spin–orbit coupling.", "The remaining notes are on the crystal's structure and ground state.", "r²SCAN+rVV10 puts Cu's and Ag's filled d levels too high, so such a compound's gap is typically 0.6 to 1.1 eV too narrow, and can close."], "caution": "Some of these results are doubtful; see the notes after them.", "values": {"mean_surface_energy_J_per_m2": null, "ionisation_energy_eV": null, "electron_affinity_eV": null}, "structure": {"cell": {"a": 6.075, "c": 11.688}, "sites": [["Ag", "2a", 0, 0, 0], ["Ag", "2c", 0, 0.5, 0.25], ["Mg", "2b", 0, 0, 0.5], ["Sn", "2d", 0, 0.5, 0.75], ["Se", "8g", 0.2378, 0.2527, 0.6245]], "relaxed_in": "r²SCAN+rVV10", "starting_structure": "a calculated one from the Alexandria database", "slab": {"atoms": 64, "thickness_A": 13.1, "surface_cell": {"a": 11.24, "b": 12.15, "gamma": 74.3}}}, "ground_state": {"method": "r²SCAN+rVV10", "program": "dft", "energy_above_hull_meV_per_atom": 19, "magnetic_order": "none"}, "notes_on_the_results": {"notes": ["More than 3.5 Å below the face, neighbouring atoms move 0.5 Å against each other as the slab relaxes, so it may no longer be a piece of this crystal. So its figures are unreliable, and none is given as a value."], "on_the_method": {"known_error": "None applies, since it gives no value."}}, "run_times": {"this_property": ["The learned potential PET-OMat, first guess at the structure, which DFT may not use (8 atoms): 9 s on 4 vCPUs (AMD EPYC).", "The learned potential PET-OMat, screening and relaxations of candidate slabs, 5 runs (at most 128 atoms): from 48 s (1 face) to 6.3 min (14 faces) on 16 vCPUs (AMD EPYC), summing to 11 min.", "r²SCAN+rVV10 single point, 36 runs: from 18 s (32 atoms, 6 k-points, cell with vacuum) to 7.1 min (96 atoms, 25 k-points, cell with vacuum) on 16 vCPUs, summing to 60 min.", "r²SCAN+rVV10 single point, 4 runs (8 atoms): from 21 s (128 k-points) to 37 s (165 k-points) on 4 vCPUs (AMD EPYC), summing to 2.0 min.", "r²SCAN+rVV10 relaxation in a fixed cell, 7 runs (cell with vacuum): from 46 s (32 atoms, 8 k-points, 7 steps) to 4.7 min (64 atoms, 8 k-points, 9 steps) on 16 vCPUs, summing to 15 min.", "r²SCAN+rVV10 single point with band energies, 3 runs (cell with vacuum): from 88 s (40 atoms, 16 k-points, bands at 20 k-points) to 3.6 min (64 atoms, 15 k-points, bands at 17 k-points) on 16 vCPUs (AMD EPYC), summing to 7.2 min.", "r²SCAN+rVV10 single point with band energies, 2 runs (8 atoms, bands at 1 k-point): 11 s (75 k-points) and 14 s (5×5×5 k-mesh) on 4 vCPUs (AMD EPYC).", "HSE06 single point (8 atoms, 75 k-points): 18 s on 16 vCPUs (AMD EPYC).", "HSE06 single point (48 atoms, 6 k-points, cell with vacuum): 31 min on 32 vCPUs (AMD EPYC).", "HSE06 single point, 2 runs (6 k-points, cell with vacuum): 10 min (24 atoms) and 19 min (32 atoms) on 16 vCPUs (AMD EPYC).", "Together these used 50 vCPU-hours.", "These runs were for 8 cuts of its faces together."]}}